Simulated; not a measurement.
{"formula": "Ba2NiPd3Sb4", "space_group": "P-4m2", "property": "orbital make-up of the electronic states", "method": {"name": "r²SCAN, with Löwdin's projections of the states", "program": "our DFT code", "known_error": "In our tests on 61 crystals, our DFT code and VASP agreed within 0.05 eV on a centre and 1 point on a share nine times in ten, but another choice of orbitals often changes a share by 10 to 60% of itself, and typically moves a centre by 0.1 eV, or by 0.3 for an early metal's d and 0.7 for a metal's p."}, "notes": ["Our DFT code projects the states on free atoms' orbitals, made orthogonal by Löwdin's method, and our own script averages over energy, so counts and shares are approximate.", "A shell's centre is the mean energy of the middle 80% of its filled states, over all its element's atoms, and its marks are the means around their 10% and 90% points. Its count includes its share of the bonds, so a formally empty shell has one too.", "Energies are from the Fermi level, and states are counted down to −12 eV, or −17 for Ba 5p, Sb 5s and Sb 5p. A shell may have gaps between its marks, so its centre is a mean and needn't be a level. Weight in a distant band can pull a mark far out, and the centre too.", "Densities of states are of both spins, and are converged to about 5%, except beside narrow peaks and in dips. Those at the Fermi level are averaged over about 0.1 eV, so beside a steep edge they take in its tail.", "The rest of the states lies in shells that aren't named, such as most elements' outer s, or in no orbital, as between the atoms. Most metals' empty p shells aren't projected on, so their neighbours' counts and shares take in part of that weight.", "The empty d shell of Ba is projected on for the shares, and not for the counts.", "The d shell of Ba is wide enough to take in part of the neighbours' states, so its weight at the Fermi level can be too high.", "These states are calculated without spin–orbit coupling, which would split Ba 5p and Sb 5p."], "values": {"filled_shells": {"Ba 5p": {"electrons_per_atom": 6.0, "centre_eV": -13.48, "lower_mark_eV": -13.6, "upper_mark_eV": -12.6}, "Ni 3d": {"electrons_per_atom": 9.0, "centre_eV": -1.37, "lower_mark_eV": -2.4, "upper_mark_eV": -0.5}, "Pd 4d": {"electrons_per_atom": 9.4, "centre_eV": -3.24, "lower_mark_eV": -4.6, "upper_mark_eV": -1.7}, "Sb 5s": {"electrons_per_atom": 1.7, "centre_eV": -9.52, "lower_mark_eV": -11.0, "upper_mark_eV": -4.2}, "Sb 5p": {"electrons_per_atom": 3.8, "centre_eV": -3.11, "lower_mark_eV": -5.6, "upper_mark_eV": -0.6}}, "states_at_the_fermi_level_per_eV_per_atom": 0.54, "mean_states_per_eV_per_atom_in_ranges_from_the_fermi_level": {"−1.5 to 0 eV": 0.84, "−0.3 to 0 eV": 0.61, "0 to 0.3 eV": 0.51, "0 to 1.5 eV": 0.36}, "shares_at_the_fermi_level_percent": {"Sb 5p": 38, "Ni 3d": 19, "Ba 5d": 17, "Pd 4d": 16, "Sb 5s": 3, "the rest": 6}, "states_at_the_fermi_level_per_eV_per_atom_of_its_element": {"Ba 5d": 0.46, "Ni 3d": 1.05, "Pd 4d": 0.29, "Sb 5s": 0.046, "Sb 5p": 0.52}}, "structure": {"cell": {"a": 4.725, "c": 10.774}, "sites": [["Ba", "2g", 0, 0.5, 0.2426], ["Ni", "1a", 0, 0, 0], ["Pd", "1b", 0.5, 0.5, 0], ["Pd", "2g", 0, 0.5, 0.6264], ["Sb", "1c", 0.5, 0.5, 0.5], ["Sb", "1d", 0, 0, 0.5], ["Sb", "2g", 0, 0.5, 0.8832]], "relaxed_in": "r²SCAN", "starting_structure": "a calculated one from the Alexandria database"}, "ground_state": {"method": "r²SCAN", "program": "our DFT code", "energy_above_hull_meV_per_atom": 25, "magnetic_order": "none"}, "notes_on_the_results": {"notes": ["Within 1.5 eV of the Fermi level the density of states, per eV and atom and averaged over about 0.1 eV, is highest (1.60) at −1.25 eV. It stays above half of that from −1.43 to −1.07 eV. Within 1.5 eV of the Fermi level it is lowest (0.19) at the upper end of that range."]}, "run_times": {"this_property": ["Our DFT code, r²SCAN single point with density of states, 2 runs (10 atoms, 256 k-points, 1,176-point k-mesh for the density of states): 43 s each on 16 vCPUs (AMD EPYC).", "Of these, the runs added for the analysis of the shells (methods run: r²SCAN) used 11 vCPU-minutes.", "Of these, the runs added for the analysis of the Fermi level (methods run: r²SCAN) used 11 vCPU-minutes.", "A calculation may also rest on runs that weren't added for it."]}}